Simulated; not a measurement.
{"formula": "BaCoAtO6", "space_group": "P312", "property": "orbital make-up of the electronic states", "method": {"name": "r²SCAN+U (U = 2.3 eV on Co), with Löwdin's projections of the states", "program": "our DFT code", "known_error": "In our tests on eleven compounds of Cr to Ni, VASP's U, which acts on other orbitals than our DFT code's, gave the d states 1 to 9 points more of the valence edge, in one made the lowest empty state another band's, and moved the d states' centre up by up to 0.4 eV and the anion's p down by up to 0.6 in the five where those were compared, while another choice of orbitals often changes a share by 10 to 60% of itself."}, "notes": ["Our DFT code projects the states on free atoms' orbitals, made orthogonal by Löwdin's method, and our own script averages over energy, so counts and shares are approximate.", "A shell's centre is the mean energy of the middle 80% of its filled states, over all its element's atoms, and its marks are the means around their 10% and 90% points. Its count includes its share of the bonds, so a formally empty shell has one too.", "What a shell has below the lowest energy that is counted, as in the 2s bands of N, O and F, is left out, so its count can be short.", "Energies are from the valence-band top, and states are counted down to −12 eV, or −17 for Ba 5p. A shell may have gaps between its marks, so its centre is a mean and needn't be a level. Weight in a distant band can pull a mark far out, and the centre too.", "The U lowers the filled states of the shell that it acts on and raises the empty ones, so these figures depend on its size.", "The shares of the highest filled and the lowest empty state are means over any states that are degenerate with them. Those within 0.3 eV can differ, since a flatter band nearby can outweigh that state.", "The rest of the states lies in shells that aren't named, such as most elements' outer s, or in no orbital, as between the atoms. Most metals' empty p shells aren't projected on, so their neighbours' counts and shares take in part of that weight.", "The empty d shell of Ba is projected on for the shares, and not for the counts.", "The d shell of Ba is wide enough to take in part of the neighbours' states, so its weight in the filled states can be too high.", "These states are calculated without spin–orbit coupling, which would split At 6p and Ba 5p.", "The remaining notes are on the crystal's structure and ground state.", "Nearly all the compounds of At from which the hull is built are copies of like elements' compounds, so a missing competing phase is likelier than usual.", "Spin–orbit coupling, left out unless a result names it, is strong in At. In our r²SCAN tests it raised four astatides' formation energies by 0.2 eV per At atom, lowered KAtF₄'s by as much, and narrowed the astatides' gaps by up to 0.9 eV.", "In a compound of low-spin Fe, Co or Ni without moments, the gap in r²SCAN+U can be too wide as well as too narrow."], "values": {"filled_shells": {"Ba 5p": {"electrons_per_atom": 5.9, "centre_eV": -10.33, "lower_mark_eV": -10.4, "upper_mark_eV": -9.2}, "Co 3d": {"electrons_per_atom": 7.1, "centre_eV": -1.99, "lower_mark_eV": -4.3, "upper_mark_eV": -0.2}, "At 6p": {"electrons_per_atom": 1.6, "centre_eV": -5.71, "lower_mark_eV": -6.1, "upper_mark_eV": -3.3}, "O 2p": {"electrons_per_atom": 4.9, "centre_eV": -2.47, "lower_mark_eV": -5.4, "upper_mark_eV": -0.7}}, "shares_within_0.3_eV_of_the_valence_band_top_percent": {"O 2p": 54, "Co 3d": 43, "Ba 5d": 1, "the rest": 2}, "shares_within_0.3_eV_of_the_conduction_band_bottom_percent": {"O 2p": 67, "Co 3d": 8, "Ba 5d": 2, "the rest": 24}, "shares_of_the_highest_filled_state_percent": {"O 2p": 62, "Co 3d": 36, "the rest": 2}, "shares_of_the_lowest_empty_state_percent": {"O 2p": 60, "Co 3d": 10, "the rest": 29}}, "structure": {"cell": {"a": 5.171, "c": 5.881}, "sites": [["Ba", "1a", 0, 0, 0], ["Co", "1d", "1/3", "2/3", 0.5], ["At", "1f", "2/3", "1/3", 0.5], ["O", "6l", 0.3707, -0.0149, 0.688]], "relaxed_in": "r²SCAN+U (U = 2.3 eV on Co)", "starting_structure": "a guess, made by putting other elements into another crystal's structure, with its cell estimated from like compounds, by learned potentials and a fit to DFT's volumes"}, "ground_state": {"method": "r²SCAN+U", "program": "our DFT code", "energy_above_hull_meV_per_atom": 35, "magnetic_order": "none"}, "notes_on_the_results": {"notes": ["The highest energy at which Ba 5p holds most of the states is −10.01 eV, and the next band begins 3.80 eV above that."]}, "run_times": {"this_property": ["Our DFT code, r²SCAN+U single point with density of states, 2 runs (9 atoms, 180 k-points, 1,690-point k-mesh for the density of states): 25 to 33 s each on 16 vCPUs (Intel Xeon).", "Of these, the runs added for the analysis of the shells (methods run: r²SCAN+U) used 6.7 vCPU-minutes.", "Of these, the runs added for the analysis of the band edges (methods run: r²SCAN+U) used 8.8 vCPU-minutes.", "A calculation may also rest on runs that weren't added for it."]}}